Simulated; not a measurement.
{"formula": "CuZn2AlTe4", "space_group": "I-42m", "property": "point defect", "of": {"defect": "In on Zn's site"}, "method": {"name": "DD-RSH-CAM supercell at one k-point, with the atoms held where r²SCAN+rVV10 left them after a search in PBEsol, and corrected for its size", "program": "VASP 6.6.1, with our DFT code for the band gap and the permittivities, and pydefect 0.10.1 for the correction", "known_error": "Seventeen donors' levels were 0.19 eV from measured ones on average, but the six deeper than 0.1 eV were 0.4 off and the worst 1.7."}, "notes": ["Charges from +1 to −1 were calculated, in a supercell of 48 atoms whose images lie 11.3 Å apart. There, at one mean-value k-point, away from Γ, VASP relaxed nine defect structures with PBEsol, and then, with r²SCAN+rVV10, the best at each charge that the defect held. A relaxation stops, often at its first step in the second functional, once it is predicted to gain under 4 meV more in the first or 8 meV in the second, and that gain is counted. One that runs out of steps may have up to 50 meV left. The size correction (after Kumagai and Oba) uses a static permittivity of 10.2 to 10.3 by axis.", "VASP then ran DD-RSH-CAM on four of the defect's structures and on the perfect cell, with the atoms held. Those are the states that were stable in r²SCAN or might become so, and the hybrid hasn't tested any other charge. The valence-band top is the perfect cell's highest level, moved by r²SCAN's step from its k-point to the true top, and the gap of 2.7 eV is DD-RSH-CAM's by our DFT code. These values leave out spin–orbit coupling, which narrows the ground state's gap by 0.18 eV. DD-RSH-CAM's share of exact exchange falls from 100% at short range to 12% at long range, which is the inverse of the crystal's electronic permittivity, and is half way between at 0.4 Å. In our tests DD-RSH-CAM gives Cu₂O its measured gap, but makes those of CuCl, CuBr and CuI 0.5 to 0.8 eV too wide.", "Only the nearest neighbours are listed, so longer bonds may be left out.", "The remaining notes are on the crystal's structure and ground state.", "r²SCAN+rVV10 puts Cu's and Ag's filled d levels too high, so such a compound's gap is typically 0.6 to 1.1 eV too narrow, and can close.", "With spin–orbit coupling a gap in r²SCAN+rVV10 is usually too narrow, so it needn't be nearer the real one than the gap without."], "caution": "Some of these results are doubtful; see the notes after them.", "values": {"host_band_gap_eV": 2.74, "stable_charges": [1, -1], "transition_levels": [{"charges": "+1/-1", "above_valence_band_eV": 1.93, "below_conduction_band_eV": 0.81}]}, "structure": {"cell": {"a": 6.049, "c": 12.053}, "sites": [["Cu", "2a", 0, 0, 0], ["Zn", "4d", 0, 0.5, 0.25], ["Al", "2b", 0, 0, 0.5], ["Te", "8i", 0.2457, 0.2457, 0.1226]], "relaxed_in": "r²SCAN+rVV10", "starting_structure": "a calculated one from the Alexandria database"}, "ground_state": {"method": "r²SCAN+rVV10", "program": "our DFT code", "energy_above_hull_meV_per_atom": 0, "magnetic_order": "none"}, "notes_on_the_results": {"notes": ["As the Fermi level rises through the gap, the defect's charge goes from +1 to −1. (+1/−1) lies 1.93 eV above the valence-band top and 0.81 eV below the conduction-band bottom. It takes more than one electron at once (negative U), and there the charge 0 lies 0.14 eV higher.", "Counting from the valence-band top, the study from r²SCAN+rVV10's energies, in HSE06's gap of 2.3 eV, has (+1/0) at 1.62 eV; (0/−1) unsettled at 1.66 eV. That puts (+1/0) 0.63 eV below HSE06's conduction-band bottom. That study's energy at a charge of 0 isn't plain r²SCAN's, whose self-interaction tends to spread a carrier. The trapped electron's energy is taken from its orbital, as calculated in the same structure without that carrier. Not all of that study's levels are settled.", "At a charge of +1, it has 4 Te at 2.77 Å, where Zn had 4 Te at 2.63 Å. At a charge of −1, it has 4 Te at 2.88 to 3.49 Å, 1 Cu at 2.94 Å, 1 Al at 3.02 Å and 1 Zn at 3.03 Å, where Zn had 4 Te at 2.63 Å, and lies 1.8 Å off the site.", "With self-interaction taken out, the study in r²SCAN traps an electron 0.63 eV from the conduction-band bottom, at a charge of 0. Methods can differ by half an eV or more on such a carrier, even on one structure."]}, "run_times": {"this_property": ["Our DFT code, r²SCAN DFPT permittivity and Born charges with their ground state (8 atoms, 75 k-points, 7×7×7 k-mesh for the density and further k-points of its own for the field's response): 41 s on 16 vCPUs (AMD EPYC).", "Our DFT code, RPA@r²SCAN dielectric matrix at one q-point with its ground state (8 atoms, 4 k-points, 920 empty bands, 150 eV screening cutoff): 17 s on 16 vCPUs (AMD EPYC).", "Our DFT code, DD-RSH-CAM single point (8 atoms, 75 k-points): 47 s on 16 vCPUs (AMD EPYC).", "Our DFT code, DD-RSH-CAM's screened stand-in single point with band energies (8 atoms, 75 k-points, bands at 4 k-points): 98 s on 16 vCPUs (AMD EPYC).", "Our DFT code, r²SCAN single point, 2 runs (8 atoms): 7 s (75 k-points) and 10 s (200 k-points) on 4 vCPUs (AMD EPYC).", "Our DFT code, r²SCAN single point with band energies, 3 runs (8 atoms, 75 k-points): from 7 s (bands at 13 k-points) to 11 s (bands at 49 k-points) on 4 vCPUs (AMD EPYC), summing to 27 s.", "Our DFT code, HSE06 single point with band energies (8 atoms, 75 k-points, bands at 4 k-points): 73 s on 16 vCPUs (AMD EPYC).", "Our DFT code, r²SCAN DFPT Γ-point phonons, permittivity and Born charges with their ground state (8 atoms, 75 k-points, 7×7×7 k-mesh for the density and further k-points of its own for the field's response): 34 s on 16 vCPUs (AMD EPYC).", "pydefect, finite-size charge corrections, 15 runs: 2 to 3 s each on 4 vCPUs (AMD EPYC), summing to 44 s.", "Its runs, timed or not, include those on the perfect crystal, and the semilocal search for the defect's structures."]}}